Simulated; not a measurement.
{"formula": "C10H24Ga2I6P2", "space_group": "P-1", "property": "effective masses", "method": {"name": "r²SCAN+rVV10 without spin–orbit coupling or phonons, as the bare bands' conductivity masses, averaged over each edge's carriers at 300 K", "program": "The DFT code and BoltzTraP2 26.3.1"}, "notes": ["A carrier's mass is the harmonic mean over directions.", "The distance to the next band is the least at one k-point, among the states within 0.1 eV of the edge.", "Spin–orbit coupling on its heavy atoms can change the masses markedly.", "Coordinates of k are in the reciprocal axes of the conventional cell.", "The remaining notes are on the crystal's structure and ground state.", "In a crystal of molecules, the gap in r²SCAN+rVV10 was typically 35 to 45% narrower than by G₀W₀ in our tests.", "With spin–orbit coupling a gap in r²SCAN+rVV10 is usually too narrow, so it needn't be nearer the real one than the gap without."], "caution": "Some of these results are doubtful; see the notes after them.", "structure": {"cell": {"a": 7.729, "b": 7.762, "c": 10.901, "alpha": 87.05, "beta": 83, "gamma": 81.07}, "sites": [["Ga", "2i", 0.2149, 0.3312, 0.2378], ["C", "2i", 0.3002, 0.8916, 0.7087], ["C", "2i", 0.3272, 0.7764, 0.8245], ["C", "2i", 0.4145, 0.6975, 0.354], ["C", "2i", 0.4524, 0.4661, 0.6758], ["C", "2i", 0.4805, 0.4546, 0.9435], ["P", "2i", 0.5004, 0.4101, 0.1985], ["H", "2i", 0.2043, 1.007, 0.7331], ["H", "2i", 0.2058, 0.7267, 0.8626], ["H", "2i", 0.2483, 0.8248, 0.6388], ["H", "2i", 0.2835, 0.6662, 0.3872], ["H", "2i", 0.3187, 0.4352, 0.6996], ["H", "2i", 0.3652, 0.8515, 0.8965], ["H", "2i", 0.3462, 0.4224, 0.9555], ["H", "2i", 0.4227, 0.9354, 0.6673], ["H", "2i", 0.4017, 0.7871, 0.274], ["H", "2i", 0.4282, 0.6667, 0.0729], ["H", "2i", 0.4588, 0.7673, 0.4259], ["H", "2i", 0.4481, 0.5576, 0.5961], ["I", "2i", 0.0205, 0.6068, 0.1684], ["I", "2i", 0.1539, 0.2433, 0.4637], ["I", "2i", 0.207, 0.0779, 0.0994]], "relaxed_in": "r²SCAN+rVV10", "starting_structure": "a measured one from the Crystallography Open Database"}, "values": {"electron_mass_mₑ": 2.4, "electron_masses_by_direction_mₑ": {"at 21° from b": 1.5, "at 17° from [1−11]": 2.3, "at 17° from the normal to the bc plane": 7.7}, "electron_density_of_states_mass_mₑ": 2.7, "effective_density_of_conduction_states_at_300_K_per_cm3": 1.1e+20, "conduction_bottom_at": "zone-boundary point k = (0, 0, 0.5)", "distance_to_the_next_conduction_band_eV": 0.01, "hole_mass_mₑ": 4.0, "hole_masses_by_direction_mₑ": {"at 15° from c": 1.8, "at 27° from [110]": 7.1, "at 21° from [1−10]": 22}, "hole_density_of_states_mass_mₑ": 6.5, "effective_density_of_valence_states_at_300_K_per_cm3": 4.2e+20, "valence_top_at": "near k = (−0.33, 0.4, 0.1)", "distance_to_the_next_valence_band_eV": 0.03}, "ground_state": {"method": "r²SCAN+rVV10", "program": "dft", "energy_above_hull_meV_per_atom": 7, "magnetic_order": "none"}, "notes_on_the_results": {"on_the_method": {"known_error": "We have no test on crystals of molecules or on bands as narrow as its holes', whose masses depend strongly on the functional, and whose real carriers often hop as small polarons."}}, "run_times": {"this_property": ["r²SCAN+rVV10 single point with band energies, 6 runs (44 atoms, 18 k-points): from 6 s (bands at 1 k-point) to 63 s (bands at 281 k-points) on 16 vCPUs, summing to 4.0 min.", "BoltzTraP2, band interpolation and Boltzmann transport (44 atoms, 8 bands, 552 irreducible k-points): 9 s on 4 vCPUs (AMD EPYC).", "Together these used 64 vCPU-minutes."]}}